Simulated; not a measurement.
{"formula": "C8H2O3Cl2", "space_group": "C2/c", "property": "relaxed structure and formation energy", "method": {"name": "r²SCAN+rVV10", "program": "dft", "known_error": "On molecular and organic crystals with hydrogen in our tests, none with a Hubbard U, it put 14 formation energies 0.1 eV per atom below their measured enthalpies, and made volumes 5% too small, on average. Its competing phases and elements may have used any of our builds. Put on one zero, their energies agreed within 0.13 meV per atom in nine of ten, but about one magnetic run in fifty ended in another state."}, "notes": ["The hull is built from a list of measured and predicted phases of these elements, in the same method. Most of those were relaxed by a learned potential and then loosely by DFT, which in a few left the potential's cell as it was.", "The cohesive energy is relative to free atoms, and not to free molecules.", "An organic compound can lie far above the hull and still keep, since its bonds change only over high barriers.", "A label such as C1 counts that element's sites, in the structure's order.", "The formation energy is relative to graphite, H₂ molecules, O₂ molecules and Cl₂ molecules.", "Our list of phases has no other structure of this formula, so none was compared.", "In a crystal of molecules, the gap in r²SCAN+rVV10 was typically 35 to 45% narrower than by G₀W₀ in our tests."], "values": {"formation_energy_eV_per_atom": -0.366, "energy_above_hull_meV_per_atom": 218, "cohesive_energy_eV_per_atom": 5.53, "band_gap_eV": 2.74, "gap_is_direct": true, "least_direct_gap_eV": 2.74, "density_g_per_cm3": 1.95, "volume_Å3_per_atom": 12.31, "magnetic_order": "none", "dimensions_of_bonding": 0, "is_polar": false, "nearest_neighbours_Å": {"C–H": 1.08, "C–O": 1.2, "C–C": 1.38, "C–Cl": 1.71}, "neighbours": {"C1": "3 C (1 at 1.38, 1 at 1.39 and 1 at 1.47 Å)", "C2": "2 C at 1.39 and 1.41 Å (121° apart) and 1 Cl at 1.71 Å", "C3": "2 O at 1.20 and 1.39 Å and 1 C at 1.47 Å", "C4": "1 H at 1.08 Å and 2 C at 1.38 and 1.39 Å (C–C–C 117°)", "H": "1 C at 1.08 Å", "O1": "2 C at 1.39 Å (110° apart)", "O2": "1 C at 1.20 Å", "Cl": "1 C at 1.71 Å"}, "lowest_mixture_of_other_formulas": [{"formula": "C", "share_of_atoms": 0.433}, {"formula": "CO2", "space_group": "Pa-3", "share_of_atoms": 0.3, "formation_energy_eV_per_atom": -1.384, "structure_is_from": "the Materials Project"}, {"formula": "HCl", "space_group": "Cmc2_1", "share_of_atoms": 0.267, "formation_energy_eV_per_atom": -0.632, "structure_is_from": "the Materials Project"}], "energy_above_that_mixture_meV_per_atom": 218}, "measured": ["Measured at 297 K: a = 11.987 Å, b = 8.994 Å, c = 7.423 Å and β = 92.91° (Ojala et al., Acta Crystallographica B, 1999; COD 2002938). The relaxed volume is 7.6% smaller. In the measured cell, the relaxed fractional coordinates put every atom but H within 0.15 Å of its measured place, and every H within 0.22 Å. A measured place of H is often rough, above all where it was found with X-rays, which hardly see H and put it too near the atom that it is bonded to.", "Measured: volume 13.32 Å³/atom (297 K, diffraction)."], "structure": {"cell": {"a": 11.602, "b": 8.867, "c": 7.182, "beta": 90.82}, "sites": [["C", "8f", 0.0538, 0.2337, 0.2939], ["C", "8f", 0.0557, 0.4998, 0.7908], ["C", "8f", 0.0866, 0.0761, 0.3274], ["C", "8f", 0.1115, 0.3657, 0.3364], ["H", "8f", 0.196, 0.3681, 0.4026], ["O", "4e", 0, -0.0141, 0.25], ["O", "8f", 0.1675, 0.0207, 0.407], ["Cl", "8f", 0.1237, 0.3321, 0.8368]], "relaxed_in": "r²SCAN+rVV10", "before_relaxation": {"source": "a measured one from the Crystallography Open Database", "space_group": "C2/c", "cell": {"a": 11.987, "b": 8.994, "c": 7.423, "beta": 92.91}, "sites": [["C", "8f", 0.0528, 0.2465, 0.2933], ["C", "8f", 0.0544, 0.4913, 0.7914], ["C", "8f", 0.0855, 0.0907, 0.3254], ["C", "8f", 0.1086, 0.3765, 0.3361], ["H", "8f", 0.1797, 0.3757, 0.3926], ["O", "4e", 0, 0.0016, 0.25], ["O", "8f", 0.1655, 0.0364, 0.4008], ["Cl", "8f", 0.1208, 0.3256, 0.839]]}}, "notes_on_the_results": {"notes": ["DFT reaches this structure both by itself and after a learned potential has taken the relaxation's first steps. No distortion of lower symmetry was looked for, except any that an order of spins or orbitals brings, so the crystal may be unstable against one.", "Its volume ends 8% smaller than in the measured structure from which it began. The calculation leaves out thermal and zero-point expansion.", "The strongest bonds, judged by their lengths, form separate C₈H₂O₃Cl₂ groups, and the shortest contact between those is H–O at 2.30 Å. Between atoms other than H it is O–O at 3.16 Å.", "No moments survive from a start with parallel spins.", "The band gap is direct, at Γ."]}, "run_times": {"relaxation_and_ground_state": ["The learned potential PET-MAD, first guess at the structure, which DFT may not use (30 atoms): 26 s on 4 vCPUs (AMD EPYC).", "r²SCAN+rVV10 single point, 2 runs (30 atoms, 24 k-points, spin-polarised): 9 to 10 s each on 16 vCPUs (AMD EPYC).", "r²SCAN+rVV10 relaxation, 5 runs (30 atoms): from 8 s (30 k-points, 2 steps) to 17 s (128 k-points, 2 steps) on 16 vCPUs (AMD EPYC), summing to 64 s.", "r²SCAN+rVV10 single point with band energies, 2 runs (30 atoms, 30 k-points): 8 s (bands at 12 k-points) and 9 s (bands at 73 k-points) on 16 vCPUs (AMD EPYC).", "Together these used 28 vCPU-minutes."]}}